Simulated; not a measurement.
{"material": "amorphous B₂Hf₂O₇ on InP", "family": "amorphous insulators on silicon, germanium and other cubic channels", "design": {"channel": "InP", "host": "Hf", "guest": "B", "share": 0.5, "nitrogen": 0}, "what": "one cell of amorphous B₂Hf₂O₇", "formula": "Hf20B20O70", "method": "Quenched from the melt with the learned potential PET-MAD, which also gave the vibrations, and relaxed with its cell in r²SCAN (our DFT code). The gap with vibrations is from one snapshot, so its difference from the gap at rest is noisy. A gap is at Γ. It passes over one filled level for every 20 anions, and up to as many empty ones that are spread over fewer than ten atoms. The optical permittivity is from r²SCAN in VASP.", "check_against_measurements": {"summary": "This method failed its check, against internal photoemission from one group on 12 channels and photoemission from seven groups on silicon. Between channels, a change in the insulator's conduction edge over the channel's valence edge was 0.68 eV off (root mean square), where 0.5 was allowed and predicting no change gives 0.70. A change of insulator was 0.69 eV off for electrons, against 0.64, and 0.87 for holes, against 0.92. Without silica, both were about twice as far off as predicting no change. Against internal photoemission, the conduction edges of insulators other than silica lay 0.5 eV too low on silicon, on average, and 0.5 eV too high on germanium. Barriers for holes were 0.7 eV too high on average, and Al₂O₃'s and HfO₂'s on silicon 0.9 to 2.3 eV too high. Nine of the alloy channels weren't compared, SiGe among them. The channel's gap, which the barrier for electrons subtracts, is unchecked, as are the density, the permittivity and the bonds.", "properties": {}}, "caveats": ["By our own rule, a cell is partly crystallised if its cations' strongest Bragg peak is over half a perfect crystal's. Glassy ones have 0.15 to 0.4 of it, and some lie between.", "The hybrid's gaps of these glasses can miss those of real films by about 2 eV either way. Silica's is 9.9 eV against a measured 8.9 (Afanas'ev and Stesmans, 2000)."], "quench_ps": 14.1, "partly_crystallised": false, "density_g_cm3": 6.034, "optical_permittivity_zz": 3.243, "gap_ev": {"r2scan": 4.918, "hse06": 6.073, "dielectric_dependent_pbe0": 7.418, "dielectric_dependent_pbe0_with_vibrations": 7.029}, "cations": {"B": {"anions_around": 3.15, "median_bond_angstrom": 1.38}, "Hf": {"anions_around": 6.35, "median_bond_angstrom": 2.129}}, "largest_force_left_ev_angstrom": 0.046, "structure_from_learned_potential": {"lattice_angstrom": [[11.222, 0.0, 0.0], [0.0, 11.222, 0.0], [0.0, 0.0, 11.222]], "sites_fractional": [["Hf", 0.2957, 0.7771, 0.7871], ["O", 0.3607, 0.5959, 0.8375], ["O", 0.82, 0.0191, 0.3617], ["Hf", 0.6996, 0.6494, 0.3785], ["B", 0.0622, 0.5058, 0.4151], ["Hf", 0.8427, 0.8899, 0.9327], ["O", 0.0802, 0.6642, 0.1284], ["B", 0.9197, 0.4802, 0.9092], ["B", 0.1, 0.7304, 0.0186], ["O", 0.3124, 0.2337, 0.1746], ["B", 0.0066, 0.2826, 0.4614], ["O", 0.2171, 0.4444, 0.7898], ["O", 0.4186, 0.1435, 0.5701], ["B", 0.1263, 0.8842, 0.2926], ["B", 0.285, 0.7902, 0.399], ["B", 0.6714, 0.3818, 0.5267], ["O", 0.8971, 0.0564, 0.0109], ["O", 0.3976, 0.411, 0.3314], ["B", 0.2785, 0.0719, 0.7585], ["O", 0.5262, 0.1974, 0.9731], ["O", 0.7805, 0.7759, 0.4746], ["O", 0.9425, 0.5309, 0.4424], ["O", 0.5822, 0.7584, 0.2917], ["Hf", 0.6452, 0.2785, 0.0714], ["O", 0.0891, 0.3669, 0.4151], ["O", 0.0462, 0.9396, 0.3614], ["B", 0.7108, 0.7057, 0.8416], ["O", 0.2998, 0.9607, 0.7087], ["O", 0.398, 0.4489, 0.5892], ["O", 0.1717, 0.1233, 0.7457], ["O", 0.7442, 0.4714, 0.4662], ["O", 0.5638, 0.9196, 0.4721], ["O", 0.3873, 0.4037, 0.9135], ["O", 0.7607, 0.7122, 0.955], ["Hf", 0.523, 0.5389, 0.9284], ["Hf", 0.4227, 0.9688, 0.5765], ["O", 0.9432, 0.2035, 0.7594], ["O", 0.491, 0.633, 0.0655], ["O", 0.9767, 0.2451, 0.009], ["O", 0.41, 0.0826, 0.2996], ["B", 0.3378, 0.1739, 0.2817], ["O", 0.2809, 0.2323, 0.3773], ["O", 0.1495, 0.5609, 0.4858], ["O", 0.7576, 0.7901, 0.7644], ["Hf", 0.4174, 0.6246, 0.5652], ["Hf", 0.7917, 0.2819, 0.7726], ["O", 0.0677, 0.5438, 0.6815], ["O", 0.5913, 0.6595, 0.5382], ["Hf", 0.334, 0.1936, 0.9889], ["O", 0.8106, 0.6262, 0.2474], ["B", 0.0843, 0.2939, 0.0438], ["O", 0.3904, 0.8345, 0.1946], ["O", 0.8457, 0.4428, 0.8235], ["B", 0.5146, 0.4219, 0.2863], ["O", 0.6801, 0.9569, 0.941], ["O", 0.0037, 0.9073, 0.6168], ["Hf", 0.6701, 0.8221, 0.5976], ["O", 0.8031, 0.192, 0.1459], ["O", 0.0916, 0.5292, 0.2887], ["O", 0.63, 0.0044, 0.1967], ["O", 0.2001, 0.0525, 0.9779], ["O", 0.4143, 0.0381, 0.0515], ["O", 0.1819, 0.7787, 0.3377], ["B", 0.1057, 0.4942, 0.7859], ["O", 0.127, 0.817, 0.7643], ["O", 0.887, 0.5066, 0.0228], ["O", 0.4027, 0.8723, 0.903], ["O", 0.1567, 0.9187, 0.1819], ["O", 0.5588, 0.5362, 0.3008], ["B", 0.0388, 0.8904, 0.7294], ["Hf", 0.8009, 0.0116, 0.1933], ["Hf", 0.2205, 0.3787, 0.2739], ["Hf", 0.51, 0.9327, 0.2966], ["O", 0.8957, 0.3289, 0.4892], ["O", 0.1692, 0.2728, 0.9593], ["B", 0.8621, 0.1825, 0.03], ["Hf", 0.2861, 0.9131, 0.0567], ["O", 0.1039, 0.3438, 0.1496], ["B", 0.1512, 0.5993, 0.2074], ["O", 0.2117, 0.7576, 0.9805], ["B", 0.1523, 0.5868, 0.6034], ["O", 0.7767, 0.2304, 0.9476], ["O", 0.3264, 0.8955, 0.4414], ["O", 0.4311, 0.7815, 0.6574], ["B", 0.3164, 0.4789, 0.8476], ["Hf", 0.9437, 0.0084, 0.4848], ["O", 0.2682, 0.5669, 0.194], ["B", 0.6737, 0.0424, 0.6881], ["O", 0.9789, 0.9558, 0.8216], ["O", 0.7577, 0.9953, 0.6138], ["O", 0.6185, 0.635, 0.8128], ["O", 0.3588, 0.6879, 0.4061], ["O", 0.3721, 0.1233, 0.8211], ["O", 0.8441, 0.8544, 0.1158], ["O", 0.5833, 0.3333, 0.4603], ["Hf", 0.439, 0.6619, 0.225], ["O", 0.6714, 0.138, 0.7585], ["O", 0.2473, 0.6542, 0.6401], ["O", 0.5695, 0.9672, 0.7054], ["Hf", 0.0507, 0.1217, 0.8739], ["Hf", 0.8748, 0.6644, 0.0937], ["B", 0.8651, 0.4444, 0.4672], ["O", 0.5625, 0.3373, 0.2172], ["O", 0.0414, 0.4934, 0.8874], ["O", 0.697, 0.3547, 0.6378], ["Hf", 0.4152, 0.3025, 0.4967], ["O", 0.6389, 0.428, 0.9901], ["O", 0.9939, 0.7575, 0.9702], ["O", 0.0249, 0.1667, 0.4765], ["Hf", 0.5243, 0.0189, 0.8977]]}, "structure_after_r2scan": {"lattice_angstrom": [[10.993, -0.112, -0.144], [-0.112, 10.773, 0.19], [-0.144, 0.19, 11.406]], "sites_fractional": [["Hf", 0.2958, 0.7782, 0.7901], ["O", 0.3635, 0.6016, 0.8468], ["O", 0.7557, 0.9883, 0.3506], ["Hf", 0.7136, 0.6555, 0.3863], ["B", 0.0649, 0.4856, 0.4197], ["Hf", 0.8461, 0.888, 0.9287], ["O", 0.0728, 0.6759, 0.1407], ["B", 0.9249, 0.4868, 0.9185], ["B", 0.0964, 0.7302, 0.0268], ["O", 0.3253, 0.2355, 0.1672], ["B", 0.9834, 0.2567, 0.4435], ["O", 0.2203, 0.446, 0.7897], ["O", 0.4031, 0.1401, 0.5713], ["B", 0.0934, 0.8765, 0.2716], ["B", 0.2614, 0.7843, 0.3946], ["B", 0.6684, 0.3854, 0.5418], ["O", 0.9129, 0.0556, 0.0074], ["O", 0.4064, 0.4171, 0.3251], ["B", 0.2834, 0.0784, 0.7523], ["O", 0.5402, 0.2056, 0.9668], ["O", 0.7843, 0.7887, 0.495], ["O", 0.9493, 0.5232, 0.4536], ["O", 0.6057, 0.7726, 0.2895], ["Hf", 0.6585, 0.2568, 0.0914], ["O", 0.0734, 0.3434, 0.4008], ["O", 0.9872, 0.912, 0.319], ["B", 0.7121, 0.6985, 0.8414], ["O", 0.3031, 0.9614, 0.7079], ["O", 0.3965, 0.4399, 0.589], ["O", 0.1736, 0.1289, 0.7383], ["O", 0.7456, 0.4759, 0.48], ["O", 0.5488, 0.9156, 0.4716], ["O", 0.3934, 0.4025, 0.9208], ["O", 0.754, 0.7, 0.9565], ["Hf", 0.5331, 0.5407, 0.9447], ["Hf", 0.4013, 0.9615, 0.5592], ["O", 0.9418, 0.2231, 0.7614], ["O", 0.4894, 0.6393, 0.0734], ["O", 0.9883, 0.2568, 0.9953], ["O", 0.4339, 0.0916, 0.3063], ["B", 0.3501, 0.1768, 0.2756], ["O", 0.281, 0.2285, 0.3637], ["O", 0.1615, 0.5243, 0.4981], ["O", 0.7624, 0.788, 0.766], ["Hf", 0.4085, 0.6205, 0.56], ["Hf", 0.7873, 0.2931, 0.7862], ["O", 0.0602, 0.5365, 0.6823], ["O", 0.587, 0.6542, 0.5316], ["Hf", 0.3479, 0.2042, 0.9851], ["O", 0.8263, 0.6279, 0.263], ["B", 0.0983, 0.3088, 0.028], ["O", 0.4072, 0.8543, 0.205], ["O", 0.8412, 0.4614, 0.835], ["B", 0.5285, 0.4229, 0.2862], ["O", 0.6827, 0.9513, 0.9296], ["O", 0.9968, 0.9041, 0.6112], ["Hf", 0.6475, 0.8136, 0.6113], ["O", 0.8452, 0.1971, 0.1512], ["O", 0.0957, 0.5309, 0.3014], ["O", 0.6544, 0.0507, 0.1608], ["O", 0.2044, 0.0532, 0.9743], ["O", 0.4258, 0.0408, 0.0467], ["O", 0.1582, 0.7581, 0.3211], ["B", 0.1049, 0.4928, 0.7881], ["O", 0.1225, 0.8126, 0.7644], ["O", 0.8998, 0.5007, 0.0331], ["O", 0.4026, 0.8728, 0.9054], ["O", 0.1512, 0.9262, 0.1805], ["O", 0.5764, 0.5413, 0.3014], ["B", 0.0341, 0.8891, 0.7246], ["Hf", 0.8334, 0.0096, 0.1948], ["Hf", 0.2211, 0.388, 0.2648], ["Hf", 0.5617, 0.9578, 0.29], ["O", 0.8826, 0.3128, 0.4891], ["O", 0.182, 0.2818, 0.9486], ["B", 0.8809, 0.1878, 0.0302], ["Hf", 0.2928, 0.9145, 0.06], ["O", 0.1188, 0.365, 0.1293], ["B", 0.1524, 0.6336, 0.2387], ["O", 0.2099, 0.7563, 0.9882], ["B", 0.1516, 0.5713, 0.6068], ["O", 0.78, 0.2287, 0.9575], ["O", 0.2702, 0.8903, 0.4507], ["O", 0.4371, 0.7779, 0.6547], ["B", 0.3197, 0.4807, 0.8526], ["Hf", 0.8909, 0.9654, 0.4815], ["O", 0.269, 0.5908, 0.2089], ["B", 0.6684, 0.045, 0.6829], ["O", 0.9765, 0.9593, 0.8105], ["O", 0.7504, 0.0016, 0.6055], ["O", 0.6144, 0.6294, 0.807], ["O", 0.3515, 0.6947, 0.4032], ["O", 0.3765, 0.1319, 0.8179], ["O", 0.8367, 0.8516, 0.1115], ["O", 0.5888, 0.3214, 0.4737], ["Hf", 0.4477, 0.6739, 0.2305], ["O", 0.6717, 0.1382, 0.7569], ["O", 0.2434, 0.6523, 0.6392], ["O", 0.5647, 0.9661, 0.6985], ["Hf", 0.0569, 0.1281, 0.867], ["Hf", 0.8728, 0.6589, 0.1027], ["B", 0.8642, 0.4367, 0.4755], ["O", 0.5786, 0.33, 0.2313], ["O", 0.0482, 0.4973, 0.8917], ["O", 0.6865, 0.3734, 0.6559], ["Hf", 0.4136, 0.2991, 0.4904], ["O", 0.643, 0.4272, 0.0199], ["O", 0.989, 0.754, 0.9708], ["O", 0.9794, 0.1324, 0.4413], ["Hf", 0.5288, 0.0256, 0.8914]]}, "run_times": ["r²SCAN and HSE06 on the channel's crystal in our DFT code (8 atoms): 28 s on 16 vCPUs (AMD EPYC).", "melt, quench and vibrations of the glass with PET-MAD, 6 runs (110 atoms): 899 to 1,088 s each on 4 vCPUs (Intel Xeon).", "r²SCAN relaxation of the glass in our DFT code, 6 runs (110 atoms): 247 to 1,365 s each on 16 vCPUs (AMD EPYC, Intel Xeon).", "levels of the glass in our DFT code, once with HSE06 and twice with dielectric-dependent PBE0, 6 runs (110 atoms): 320 to 625 s each on 16 vCPUs (AMD EPYC, Intel Xeon).", "melt and quench of the insulator on the channel with PET-MAD, 10 runs (254 atoms): 606 to 1,537 s each on 16 vCPUs (AMD EPYC, Intel Xeon).", "r²SCAN relaxation of the stack in our DFT code, 10 runs (254 atoms): 384 to 1,019 s each on 16 vCPUs (Intel Xeon)."]}